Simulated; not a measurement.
{"formula": "Pb15TiO17", "space_group": "Pmm2", "property": "vacancy", "of": {"defect": "Ti vacancy", "ends_as": "Pb on Ti's site, 3.9 Å from a vacancy of Pb", "charge": 0}, "method": {"name": "r²SCAN+rVV10 supercell, relaxed in a fixed cell", "program": "dft", "known_error": "In 25 pure metals the vacancy's energy was 0.3 eV from the measured one on average and up to 1.1 eV off, and five vacancies other than O's in compounds with a gap were 0.2 to 1.1 eV too low; no alloy or metallic compound was checked, and of magnetic compounds only two oxides, whose O vacancies were 0.3 and 0.9 eV too high."}, "notes": ["Those differ slightly, which adds to the error of any difference between the runs, and can by itself fail a check.", "It is in a supercell of 132 atoms that repeats every 9.1 Å.", "In the compound the chemical potential of Ti is at most its element's, and wherever it is lower, the vacancy costs less by as much.", "Only the neutral defect was calculated, though in a crystal with a gap a charged one may cost less.", "The values leave out spin–orbit coupling.", "The remaining notes are on the crystal's structure and ground state.", "The gap in r²SCAN+rVV10 is typically 20 to 30% too narrow, by our tests."], "caution": "Some of these results are doubtful; see the notes after them.", "structure": {"cell": {"a": 3.824, "b": 32.884, "c": 4.895}, "sites": [["Pb", "1a", 0, 0, 0], ["Pb", "2g", 0, 0.1264, 0], ["Pb", "2g", 0, 0.2527, 1], ["Pb", "2g", 0, 0.3792, 0.9961], ["Pb", "2h", 0.5, 0.0632, 0.5201], ["Pb", "2h", 0.5, 0.1896, 0.5202], ["Pb", "2h", 0.5, 0.3159, 0.52], ["Pb", "2h", 0.5, 0.4425, 0.4988], ["Ti", "1b", 0, 0.5, 0.9132], ["O", "1b", 0, 0.5, 0.2666], ["O", "1c", 0.5, 0, 0.7419], ["O", "1d", 0.5, 0.5, 0.7923], ["O", "2g", 0, 0.0632, 0.7782], ["O", "2g", 0, 0.1895, 0.7782], ["O", "2g", 0, 0.3159, 0.7779], ["O", "2g", 0, 0.444, 0.7815], ["O", "2h", 0.5, 0.1264, 0.742], ["O", "2h", 0.5, 0.2528, 0.742], ["O", "2h", 0.5, 0.379, 0.74]], "relaxed_in": "r²SCAN+rVV10", "starting_structure": "a calculated one from the Materials Project"}, "values": {"formation_energy_with_its_atom_put_in_its_element_eV": 11.73, "the_same_with_no_atom_moved_eV": 16.14, "element_as": "ω-Ti (space group P6/mmm, lower in r²SCAN+rVV10 than its usual form)", "change_of_net_moment_muB": null}, "ground_state": {"method": "r²SCAN+rVV10", "program": "dft", "energy_above_hull_meV_per_atom": 5, "magnetic_order": "none"}, "notes_on_the_results": {"notes": ["Relaxing moves the nearest atoms: 5 O by 0.11 to 0.42 Å outwards. One Pb atom moves into the empty site and leaves its own, so the defect is an antisite, 3.9 Å from a vacancy of Pb. The distances that shorten by 0.4 Å or more, to under 3.6 Å, are 1 O–Pb from 2.92 to 2.03 Å, 2 O–Pb from 3.97 to 2.15 Å, 2 O–Pb from 5.48 to 2.15 Å, 1 Pb–Pb from 4.89 to 3.50 Å, 2 Pb–Pb from 6.20 to 3.51 Å, 1 Pb–Pb from 7.27 to 3.51 Å and 1 more, which may include new bonds.", "The crystal's gap in r²SCAN+rVV10 is 1.53 eV, and the vacancy leaves 2.0 holes in the valence band or near it. With those carriers in the bands, its moment is unsure.", "Many real oxides, nitrides and halides trap a hole on one or two anions beside a cation's vacancy, and a functional without exact exchange tends to spread it. So such a vacancy's empty levels may lie much deeper in the gap, and nothing here shows that it is a shallow acceptor.", "A learned potential (PET-OMat) gave DFT its first guess. It also pushed the atoms around this vacancy to look for other minima, and the lowest that it reached in that way led DFT to a higher form. Nine further starting structures for DFT had a new bond or two between the vacancy's anions, or one anion moved into the empty site. Those gave no clearly lower form. The potential also relaxed nearby atoms of other elements into the empty site. Only its lowest result was a further starting structure for DFT, with one Pb moved in from 3.9 Å away, though the nearest Pb lies at 3.4 Å. That led to the lowest form. No run began with a new bond between the anions around the site that the Pb left, which might lower the form with the moved Pb. A form with the site still empty could persist behind a barrier, which wasn't calculated. Such a search can miss a still lower form. Also relaxed: the same site from a pushed guess, 0.39 eV higher (its largest move is O's 1.61 Å and its shortest new contact is O–O at 1.21 Å); the same site from a starting structure with an anion in the empty site, 1.06 eV higher (its largest move is O's 1.85 Å and its shortest new contact is O–O at 1.43 Å); the same site from a starting structure with bonded anions, 1.14 eV higher (its largest move is O's 1.56 Å and its shortest new contact is O–O at 1.21 Å); the same site from a starting structure with bonded anions, 2.00 eV higher; the same site from a starting structure with bonded anions, 2.04 eV higher; the same site from its first guess, 2.10 eV higher; the same site from a starting structure with bonded anions, 2.29 eV higher; the same site from a starting structure with bonded anions, 2.97 eV higher. Part of that comparison is only on the relaxation's coarser k-points."]}, "run_times": {"this_property": ["The learned potential PET-OMat, relaxations of a supercell with a vacancy (131 atoms, 1 defect position): 3.3 min on 16 vCPUs (Intel Xeon).", "r²SCAN+rVV10 relaxation in a fixed cell, 19 runs (131 atoms, 4 k-points): from 82 s (7 steps) to 25 min (spin-polarised, 23 steps) on 16 vCPUs (Intel Xeon), summing to 1.7 h.", "r²SCAN+rVV10 single point, 25 runs: from 28 s (33 atoms, 36 k-points) to 4.1 min (131 atoms, 9 k-points, spin-polarised) on 16 vCPUs (Intel Xeon), summing to 59 min.", "r²SCAN+rVV10 single point (33 atoms, 16 k-points): 36 s on 4 vCPUs (Intel Xeon).", "r²SCAN+rVV10 single point, 8 runs (131 atoms, 4 k-points, spin-polarised): 8.6 to 18 min each on 16 vCPUs (Intel Xeon), summing to 97 min.", "r²SCAN+rVV10 relaxation in a fixed cell, 2 runs (4 k-points): 2.1 min (131 atoms, 7 steps) and 2.8 min (132 atoms, 8 steps) on 16 vCPUs (Intel Xeon).", "r²SCAN+rVV10 single point, 4 runs (131 atoms): from 98 s (9 k-points) to 3.2 min (4 k-points, spin-polarised) on 16 vCPUs (Intel Xeon), summing to 9.6 min.", "r²SCAN+rVV10 single point (131 atoms, 4 k-points): 2.5 min on 4 vCPUs (Intel Xeon).", "Together these used 75 vCPU-hours.", "Its runs, timed or not, include those on the perfect crystal, but not any shared ones behind its element's energy.", "Besides those, the learned potential PET-OMat, relaxations with an atom of another element moved into the empty site: 35 min on 16 vCPUs (AMD EPYC), for 64 vacancies at once."]}}